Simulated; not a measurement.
{"material": "amorphous SiO₂/largely crystalline HfO₂ with an oxide layer of 50% Ho and 50% Lu", "family": "dipole layers between amorphous silica and largely crystalline hafnia", "design": {"dopant": "Lu", "codopant": "Ho", "share": 50}, "added_cations_1e14_per_cm2": {"Ho": 3.63, "Lu": 3.63}, "method": "Learned potentials made this structure. NEP89 quenched the two films, and PET-MAD relaxed them, and then, with every mass set to 25 u, melted the middle of the stack at 5000 K, held it at 3200 K for 4.5 ps, cooled it to 1400 K in 9 ps and then to 100 K, and relaxed it. r²SCAN in our DFT code at 500 eV (PAW, Γ point, dipole correction) then relaxed it for up to 12 steps, towards 0.12 eV/Å. Atoms tagged 0 stayed where the potentials put them, and those tagged 2 moved as one body. The undoped stacks' and crystalline oxides' values were calculated beforehand in our DFT code, with the same PAW files. A threshold shift is the vacuum step of a blank, which is the same stack with a layer of HfO₂, less this stack's. The learned potential is poor for open 4f shells, so it melted Y in place of Ho, and only the DFT relaxation tells the two apart. There Ho is trivalent, with its 4f electrons held in the core, so their levels are left out of the gap.", "check_against_measurements": "This method missed its check: for six elements, differences between mean shifts were 0.32 V off, where 0.25 was allowed and predicting no change gives 0.44. That supports a large change's direction, and not its size. The other quantities are unchecked. No measured shift was compared for Ho. No measured shift was compared for Lu.", "limits": "There is no silicon channel, gate metal or fixed charge, and the layer was put at the interface by hand. The potentials have no explicit long-range electrostatics. PET-MAD's energies favour large dipoles more than r²SCAN's do, so it probably exaggerates differences between layers. The slab's free faces can set its gap. The melt's height is fixed by an assumed volume for each oxide, which the added thickness mostly repeats.", "note": "This is one small glass. Its step scatters from glass to glass by 0.6 to 1.2 V, depending on the layer, so only the mean of many is a prediction. A state's shares are as our DFT code divides it among the atoms, and another division would give other shares.", "caution": "Some of these results are doubtful; see the notes after them.", "zero_of_the_shifts": "The blank only adds HfO₂ to HfO₂, which should shift nothing, yet its vacuum step lies 0.26 ± 0.05 V from that of the stack with no layer, for an unknown cause. So the zero of these shifts is unsure by about that much, and those from the blank were mostly more negative than the measured ones. This layer's mean shift is negative from the blank and positive from the stack with no layer, so the calculation doesn't show which way it moves a threshold.", "threshold_shift_of_all_cells_V": {"mean": -0.219, "standard_error": 0.072, "cells": 128, "mean_from_the_stack_with_no_layer": 0.046}, "r2SCAN": {"vacuum_step_hafnia_less_silica_eV": -0.807, "slab_gap_eV": 4.065, "highest_filled_state_shares": {"O": 0.95, "Si": 0.0, "Hf": 0.05, "Lu": 0.0, "Ho": 0.0}, "lowest_empty_state_shares": {"O": 0.46, "Si": 0.01, "Hf": 0.45, "Lu": 0.06, "Ho": 0.02}, "threshold_shift_V": -0.562, "largest_force_left_eV_per_angstrom": 0.097, "dopants": {"Ho": {"effective_coordination_number": 5.18, "oxygen_bond_angstrom": 2.223, "share_of_its_oxygens_on_Si": 0.53, "share_of_its_oxygens_on_Hf": 0.68}, "Lu": {"effective_coordination_number": 4.98, "oxygen_bond_angstrom": 2.183, "share_of_its_oxygens_on_Si": 0.37, "share_of_its_oxygens_on_Hf": 0.74}}, "Si_O_Si_bridges": 41, "oxygens_on_one_Si": 14, "O_O_bonds": 0}, "structure_from_the_learned_potentials": {"cell_angstrom": [10.5, 10.5, 29.0], "elements": "O O Si O O O O Si Si O O Si O O O Si O O Si Si Si O O Si O O O Si O O Si Si O O O O O Si Si O O O Si Si O O Si O O Si O O O O O O O O O Si O Si Si O O O O Si Si O O Si Hf O O O Hf Hf O O O Hf O Hf O Hf Hf O O Hf Hf O O O O Hf O O O O Hf Hf O Hf Hf O O O O O O O O O Hf Hf Hf Hf O O O O O Hf O O Hf O O O O Hf O O O Hf Hf O O O Hf O O O Lu O Ho O Ho Lu Lu O O O Ho Lu O O O O O O Ho O", "tags": "10001011101011000110110111110011001110110101000100010101111001010000100011221212111121222222212221121212211211221112122212211111111212221122122111111111111111111111", "positions_angstrom": [[9.294, 0.885, 11.176], [0.514, 7.755, 7.99], [7.578, 5.099, 6.029], [5.448, 2.96, 7.383], [10.415, 9.169, 10.411], [6.96, 9.418, 5.811], [8.809, 2.492, 13.78], [6.576, 5.979, 11.348], [2.527, 0.643, 9.365], [1.35, 4.02, 5.444], [1.077, 1.991, 12.365], [0.034, 3.964, 6.429], [1.281, 1.593, 9.307], [4.627, 9.25, 12.542], [3.249, 5.728, 5.674], [6.077, 6.374, 8.282], [7.47, 6.648, 5.455], [10.321, 4.341, 11.884], [9.293, 10.314, 10.01], [3.808, 7.034, 6.439], [4.221, 4.176, 11.365], [5.612, 4.848, 11.98], [5.039, 7.69, 5.61], [8.481, 8.983, 13.989], [1.189, 7.272, 11.787], [6.239, 1.984, 13.631], [7.919, 9.482, 9.885], [4.88, 8.391, 11.208], [6.71, 7.757, 7.715], [0.316, 5.029, 7.62], [6.531, 10.29, 9.638], [1.966, 0.63, 12.481], [4.504, 6.445, 7.812], [2.979, 3.756, 7.515], [0.382, 4.654, 15.067], [2.857, 0.448, 11.039], [8.868, 3.847, 9.846], [4.164, 3.02, 8.34], [9.295, 5.058, 10.772], [7.9, 10.428, 13.447], [4.05, 3.232, 5.192], [1.952, 6.07, 9.446], [5.555, 2.891, 5.776], [0.275, 8.632, 11.912], [9.461, 0.794, 8.623], [3.743, 1.508, 8.748], [9.966, 0.881, 7.093], [6.248, 0.971, 10.654], [0.534, 10.145, 6.78], [2.902, 4.169, 5.924], [2.411, 9.718, 8.52], [6.198, 6.113, 9.82], [6.595, 4.036, 5.264], [4.099, 2.985, 12.424], [0.008, 2.388, 6.816], [9.081, 9.249, 15.5], [5.365, 9.154, 9.894], [2.987, 5.223, 11.687], [3.59, 7.559, 10.785], [0.559, 6.25, 8.631], [9.084, 4.483, 5.863], [7.671, 1.4, 14.129], [1.488, 8.949, 7.434], [4.362, 3.8, 9.796], [8.576, 0.774, 6.283], [6.12, 1.372, 5.601], [6.996, 5.216, 7.564], [7.029, 0.372, 6.537], [2.363, 6.538, 10.931], [2.605, 8.134, 6.548], [6.599, 0.377, 8.162], [6.583, 7.89, 6.091], [0.457, 3.548, 16.894], [1.594, 10.139, 15.903], [6.504, 5.543, 23.8], [1.585, 0.295, 21.994], [2.552, 3.973, 19.019], [2.696, 9.042, 22.276], [0.615, 2.03, 15.307], [9.362, 3.793, 21.796], [4.488, 4.019, 18.382], [0.079, 3.245, 13.656], [5.373, 8.755, 19.562], [6.397, 2.074, 17.159], [4.062, 2.045, 23.765], [7.011, 7.27, 19.607], [0.11, 0.291, 23.381], [4.115, 0.296, 21.8], [9.311, 2.044, 23.756], [2.699, 2.045, 22.285], [7.946, 5.542, 22.272], [9.309, 5.547, 23.752], [6.506, 9.038, 23.801], [2.951, 3.397, 14.905], [1.253, 2.043, 23.808], [5.361, 0.289, 23.385], [4.113, 3.792, 21.801], [7.804, 9.107, 20.16], [6.408, 3.718, 15.827], [6.832, 3.79, 21.993], [3.109, 8.828, 16.357], [5.359, 7.29, 23.379], [9.484, 8.356, 12.876], [5.36, 3.791, 23.386], [7.948, 2.042, 22.278], [7.682, 2.068, 20.215], [7.061, 3.8, 18.158], [1.582, 3.793, 21.995], [2.003, 2.315, 17.472], [7.039, 0.129, 17.933], [9.36, 7.291, 21.789], [6.832, 0.291, 21.991], [4.733, 1.837, 15.943], [1.116, 9.784, 12.676], [2.704, 1.424, 15.792], [0.107, 3.792, 23.384], [3.737, 7.385, 19.626], [2.696, 5.544, 22.279], [1.252, 5.545, 23.802], [9.364, 0.296, 21.794], [7.612, 5.433, 20.207], [4.11, 7.29, 21.795], [6.505, 2.039, 23.805], [2.292, 0.373, 19.168], [5.479, 1.808, 19.123], [0.466, 3.875, 18.941], [6.325, 0.058, 19.798], [2.528, 2.134, 20.104], [2.743, 5.64, 20.124], [7.092, 7.189, 17.584], [5.356, 6.112, 19.358], [0.107, 7.292, 23.376], [5.027, 8.954, 15.783], [1.579, 7.293, 21.984], [4.062, 9.04, 23.751], [7.946, 9.041, 22.271], [6.115, 3.752, 19.839], [2.025, 4.931, 17.24], [6.83, 7.292, 21.983], [1.254, 9.039, 23.801], [4.931, 3.412, 14.519], [9.311, 9.043, 23.746], [4.061, 5.545, 23.756], [7.617, 1.095, 15.728], [5.78, 5.331, 17.161], [3.404, 0.05, 17.561], [10.103, 0.411, 16.553], [4.707, 5.48, 15.057], [5.033, 7.588, 14.09], [2.451, 5.496, 15.317], [7.034, 9.023, 16.48], [5.995, 7.378, 11.938], [9.44, 2.334, 17.466], [7.2, 8.06, 14.396], [4.921, 0.926, 12.23], [10.314, 2.463, 10.432], [2.89, 7.543, 14.818], [2.666, 9.105, 20.101], [9.937, 6.22, 9.824], [3.208, 7.446, 17.719], [3.016, 0.788, 13.708], [8.113, 5.767, 11.666], [9.803, 2.21, 19.636], [0.383, 0.358, 18.731]]}, "structure_after_r2SCAN": {"cell_angstrom": [10.5, 10.5, 29.0], "elements": "O O Si O O O O Si Si O O Si O O O Si O O Si Si Si O O Si O O O Si O O Si Si O O O O O Si Si O O O Si Si O O Si O O Si O O O O O O O O O Si O Si Si O O O O Si Si O O Si Hf O O O Hf Hf O O O Hf O Hf O Hf Hf O O Hf Hf O O O O Hf O O O O Hf Hf O Hf Hf O O O O O O O O O Hf Hf Hf Hf O O O O O Hf O O Hf O O O O Hf O O O Hf Hf O O O Hf O O O Lu O Ho O Ho Lu Lu O O O Ho Lu O O O O O O Ho O", "tags": "10001011101011000110110111110011001110110101000100010101111001010000100011221212111121222222212221121212211211221112122212211111111212221122122111111111111111111111", "positions_angstrom": [[9.323, 0.863, 11.17], [0.514, 7.755, 7.99], [7.578, 5.099, 6.029], [5.448, 2.96, 7.383], [10.472, 9.193, 10.362], [6.96, 9.418, 5.811], [8.974, 2.654, 13.529], [6.575, 5.989, 11.347], [2.542, 0.638, 9.373], [1.35, 4.02, 5.444], [1.156, 2.046, 12.312], [0.034, 3.964, 6.429], [1.276, 1.564, 9.324], [4.673, 9.321, 12.462], [3.249, 5.728, 5.674], [6.077, 6.374, 8.282], [7.47, 6.648, 5.455], [10.425, 4.446, 11.775], [9.316, 10.309, 9.991], [3.808, 7.034, 6.439], [4.214, 4.193, 11.325], [5.594, 4.868, 12.006], [5.039, 7.69, 5.61], [8.522, 9.182, 13.904], [1.198, 7.311, 11.773], [6.366, 2.243, 13.478], [7.943, 9.475, 9.877], [4.889, 8.419, 11.155], [6.71, 7.757, 7.715], [0.316, 5.029, 7.62], [6.545, 10.268, 9.627], [2.046, 0.686, 12.443], [4.504, 6.445, 7.812], [2.979, 3.756, 7.515], [0.455, 4.885, 14.933], [2.932, 0.465, 11.021], [8.829, 3.848, 9.865], [4.164, 3.02, 8.34], [9.292, 5.085, 10.739], [7.891, 10.607, 13.343], [4.05, 3.232, 5.192], [1.943, 6.073, 9.451], [5.555, 2.891, 5.776], [0.326, 8.703, 11.879], [9.461, 0.794, 8.623], [3.743, 1.508, 8.748], [9.966, 0.881, 7.093], [6.234, 0.934, 10.646], [0.534, 10.145, 6.78], [2.902, 4.169, 5.924], [2.411, 9.718, 8.52], [6.186, 6.083, 9.818], [6.595, 4.036, 5.264], [4.099, 2.974, 12.332], [0.008, 2.388, 6.816], [9.131, 9.514, 15.392], [5.395, 9.107, 9.812], [2.995, 5.252, 11.675], [3.589, 7.59, 10.766], [0.559, 6.25, 8.631], [9.084, 4.483, 5.863], [7.796, 1.635, 13.948], [1.488, 8.949, 7.434], [4.37, 3.848, 9.758], [8.576, 0.774, 6.283], [6.12, 1.372, 5.601], [6.996, 5.216, 7.564], [7.029, 0.372, 6.537], [2.368, 6.568, 10.923], [2.605, 8.134, 6.548], [6.599, 0.377, 8.162], [6.583, 7.89, 6.091], [0.52, 3.826, 16.793], [1.601, 10.412, 15.849], [6.617, 5.924, 23.604], [1.698, 0.676, 21.798], [2.647, 4.326, 18.89], [2.809, 9.422, 22.08], [0.682, 2.272, 15.248], [9.475, 4.174, 21.6], [4.578, 4.372, 18.247], [0.25, 3.414, 13.564], [5.479, 9.125, 19.343], [6.575, 2.408, 16.971], [4.175, 2.426, 23.568], [7.109, 7.623, 19.436], [0.223, 0.672, 23.185], [4.228, 0.676, 21.604], [9.424, 2.425, 23.559], [2.812, 2.425, 22.089], [8.059, 5.923, 22.076], [9.422, 5.928, 23.555], [6.618, 9.418, 23.604], [3.024, 3.641, 14.729], [1.366, 2.424, 23.612], [5.474, 0.67, 23.189], [4.226, 4.172, 21.605], [7.913, 9.47, 19.963], [6.546, 4.021, 15.626], [6.944, 4.171, 21.797], [3.135, 9.108, 16.173], [5.472, 7.67, 23.182], [9.511, 8.489, 12.82], [5.473, 4.172, 23.19], [8.061, 2.422, 22.082], [7.793, 2.453, 20.023], [7.16, 4.166, 17.968], [1.695, 4.174, 21.799], [2.105, 2.616, 17.358], [7.179, 0.463, 17.754], [9.473, 7.672, 21.593], [6.945, 0.672, 21.795], [4.861, 2.146, 15.786], [1.186, 9.842, 12.634], [2.804, 1.697, 15.706], [0.22, 4.173, 23.188], [3.834, 7.75, 19.44], [2.809, 5.925, 22.082], [1.365, 5.926, 23.606], [9.477, 0.677, 21.597], [7.708, 5.8, 20.015], [4.223, 7.671, 21.598], [6.618, 2.42, 23.608], [2.394, 0.732, 18.962], [5.617, 2.15, 18.908], [0.56, 4.162, 18.818], [6.432, 0.406, 19.612], [2.641, 2.472, 19.931], [2.827, 6.021, 19.939], [7.189, 7.497, 17.413], [5.446, 6.494, 19.156], [0.22, 7.673, 23.18], [5.074, 9.235, 15.636], [1.692, 7.674, 21.788], [4.175, 9.421, 23.555], [8.059, 9.422, 22.074], [6.248, 4.084, 19.665], [2.09, 5.21, 17.099], [6.943, 7.672, 21.787], [1.367, 9.42, 23.604], [5.046, 3.675, 14.362], [9.424, 9.424, 23.55], [4.173, 5.926, 23.56], [7.795, 1.42, 15.557], [5.881, 5.655, 17.0], [3.516, 0.378, 17.346], [10.136, 0.68, 16.47], [4.769, 5.734, 14.96], [5.109, 7.785, 14.038], [2.503, 5.745, 15.175], [7.072, 9.317, 16.356], [5.998, 7.404, 11.902], [9.492, 2.622, 17.377], [7.248, 8.265, 14.32], [5.024, 0.981, 12.297], [10.314, 2.474, 10.445], [2.957, 7.793, 14.673], [2.785, 9.486, 19.91], [9.896, 6.248, 9.775], [3.23, 7.768, 17.556], [3.083, 0.86, 13.682], [8.112, 5.766, 11.664], [9.931, 2.494, 19.515], [0.473, 0.685, 18.598]]}, "notes_on_the_results": {"known_limit": "Where our DFT code holds a lanthanide's 4f shell in the core, it uses pslibrary's PAW files with an added f projector. That projector was set by agreement with VASP, so a repeat in VASP isn't wholly independent. "}, "run_times": ["melt and quench of 2 cells with the learned potential PET-MAD, 64 runs (164 atoms): 3,390 to 8,119 s each on 4 vCPUs (AMD EPYC).", "r²SCAN relaxation in our DFT code, 128 runs (164 atoms): 139 to 1,400 s each on 16 vCPUs (AMD EPYC, Intel Xeon).", "HSE06 single point in our DFT code, 4 runs (164 atoms): 642 to 1,086 s each on 16 vCPUs (AMD EPYC, Intel Xeon)."]}